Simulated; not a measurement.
{"formula": "CsPbBr3", "space_group": "Pnma", "property": "Bader charges", "method": {"name": "r²SCAN+rVV10, with Bader's analysis of the density", "program": "our DFT code", "known_error": "In our tests on over 100 crystals, our DFT code's and VASP's mean charges of an element differed by 0.01 e in the median, and by about 0.3 e at most, in perchlorates, where our DFT code's match a calculation with all the electrons."}, "notes": ["A Bader charge is not an oxidation state: in a salt it's usually smaller, and in an alloy it also counts how the atoms share the space.", "Our own script averages the atoms' charges, and gives any maximum of the density on a bond between two like atoms of a non-metal or metalloid to those atoms.", "The values leave out spin–orbit coupling.", "The remaining notes are on the crystal's structure and ground state.", "A real form can lie above another if it is made at high pressure or temperature. DFT can also misrank two forms, as r²SCAN puts rutile above anatase, and hcp Co above bcc.", "Without spin–orbit coupling, the gap in r²SCAN+rVV10 of a halide of Tl or Pb is typically about 10% too narrow.", "With spin–orbit coupling a gap in r²SCAN+rVV10 is usually too narrow, so it needn't be nearer the real one than the gap without."], "caution": "The crystal's structure or ground state is in some doubt; see the notes after the results.", "structure": {"cell": {"a": 8.435, "b": 11.732, "c": 7.909}, "sites": [["Cs", "4c", 0.0725, 0.25, 0.4746], ["Pb", "4a", 0, 0, 0], ["Br", "4c", 0.4957, 0.25, 0.5696], ["Br", "8d", 0.196, 0.5361, 0.6892]], "relaxed_in": "r²SCAN+rVV10", "starting_structure": "a measured one from the Crystallography Open Database"}, "values": {"mean_charges_e": {"Cs": 0.86, "Pb": 1.2, "Br": -0.69}, "mean_basin_volumes_Å3": {"Cs": 40.2, "Pb": 24.7, "Br": 42.5}}, "ground_state": {"method": "r²SCAN+rVV10", "program": "our DFT code", "energy_above_hull_meV_per_atom": 14, "magnetic_order": "none"}, "notes_on_the_results": {"notes": ["The remaining notes are on the crystal's structure and ground state.", "The crystal lies 14 meV per atom above another structure of this formula, one from the Materials Project in space group Pnma too but with its atoms arranged differently."]}, "run_times": {"this_property": ["Our DFT code, r²SCAN+rVV10 single point with Bader charges (20 atoms, 72 k-points): 25 s on 16 vCPUs (AMD EPYC)."]}}